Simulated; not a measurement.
{"series": "Core levels after adsorption of SiMe3(NHSiMe3) on the bare (100) faces of group IV", "what_changes": "the crystal", "about": "These values are gathered from the members' own records, and the series may have further members that aren't given here. A pair of members is compared in the methods that have both. The methods disagree on it if two put it in opposite orders, each by more than any stated margin, and it's otherwise too close to tell if one is within that margin. Signs are counted likewise. A percentage is null where the mean size is within the margin. Agreement between methods doesn't show that they're right.", "quantities": [{"quantity": "Si 2p3/2 binding energy from the clean face's vacuum level, in eV", "methods_and_checks": ["Plane-wave PAW DFT in VASP 6.6.1, as the difference of total energies with and without a core hole, corrected on a surface for the hole's periodic images. Each functional takes the same structure, which r²SCAN+rVV10 in our DFT code relaxed, mostly from a learned potential's proposal. Each element's binding energies are tied to one measured line, so the functionals' agreement on their size shows little, and it's their changes between members that test them. The runs have a frozen core, and on our test molecules r²SCAN's 2p shifts of Al, Si, P and S were on average 6 to 7% larger than all-electron PySCF's, by up to 0.6 eV, and some metals' were off by as large a share or more. A small shift whose initial- and final-state parts nearly cancel can be off by a larger one. A member with unlike atoms of an element gives the sort that its note names. Unless the quantity names an element, that atom can be of another element from one member to the next, as the one that binds comes first. Outside metals each face has its own zero, its vacuum level, so a change of binding energy between faces includes that of their potentials, and spectra wouldn't show it as it stands. Members can differ in their site and coverage, and their own records have the known errors."], "members": [{"member": "bare Si(100), with buckled dimers (p(2×2))", "note": "2p3/2 of Si in SiMe3(NHSiMe3), bonded to N and 3 C; its sort is unchecked against measurements", "r²SCAN": 106.67, "HSE06": 106.67, "PBEsol": 106.53}, {"member": "bare Si₀.₅Ge₀.₅(100), with buckled dimers (p(2×2))", "note": "2p3/2 of Si in SiMe3(NHSiMe3), bonded to 3 C and N; its sort is unchecked against measurements", "r²SCAN": 106.53, "HSE06": 106.52, "PBEsol": 106.4}, {"member": "bare Ge(100), with buckled dimers (p(2×2))", "note": "2p3/2 of Si in SiMe3(NHSiMe3), bonded to N and 3 C; its sort is unchecked against measurements", "r²SCAN": 106.12, "HSE06": 106.11, "PBEsol": 106.02}], "agreement": {"margin": 0.1, "all methods": {"on_each_member's_sign": {"agree": 3, "disagree": 0}, "on_each_pair's_order": {"agree": 3, "disagree": 0}}, "HSE06 against r²SCAN": {"on_each_member's_sign": {"agree": 3, "disagree": 0}, "on_each_pair's_order": {"agree": 3, "disagree": 0}, "mean_difference": -0.00667, "mean_absolute_difference_as_percent_of_the_mean_size": 0.0, "mean_absolute_difference_in_changes_between_members_as_percent_of_their_mean_size": 1.8}, "PBEsol against r²SCAN": {"on_each_member's_sign": {"agree": 3, "disagree": 0}, "on_each_pair's_order": {"agree": 3, "disagree": 0}, "mean_difference": -0.123, "mean_absolute_difference_as_percent_of_the_mean_size": 0.1, "mean_absolute_difference_in_changes_between_members_as_percent_of_their_mean_size": 7.3}}}, {"quantity": "shift from free SiMe3(NHSiMe3)'s Si bonded to N and 3 C, in eV", "methods_and_checks": ["Plane-wave PAW DFT in VASP 6.6.1, as the difference of total energies with and without a core hole, corrected on a surface for the hole's periodic images. Each functional takes the same structure, which r²SCAN+rVV10 in our DFT code relaxed, mostly from a learned potential's proposal. Each element's binding energies are tied to one measured line, so the functionals' agreement on their size shows little, and it's their changes between members that test them. The runs have a frozen core, and on our test molecules r²SCAN's 2p shifts of Al, Si, P and S were on average 6 to 7% larger than all-electron PySCF's, by up to 0.6 eV, and some metals' were off by as large a share or more. A small shift whose initial- and final-state parts nearly cancel can be off by a larger one. A member with unlike atoms of an element gives the sort that its note names. Unless the quantity names an element, that atom can be of another element from one member to the next, as the one that binds comes first. Outside metals each face has its own zero, its vacuum level, so a change of binding energy between faces includes that of their potentials, and spectra wouldn't show it as it stands. Members can differ in their site and coverage, and their own records have the known errors."], "members": [{"member": "bare Si(100), with buckled dimers (p(2×2))", "note": "2p3/2 of Si in SiMe3(NHSiMe3), bonded to N and 3 C; counted from free SiMe3(NHSiMe3)'s Si bonded to N and 3 C; its sort is unchecked against measurements", "r²SCAN": 0.78, "HSE06": 0.76, "PBEsol": 0.64}, {"member": "bare Si₀.₅Ge₀.₅(100), with buckled dimers (p(2×2))", "note": "2p3/2 of Si in SiMe3(NHSiMe3), bonded to 3 C and N; counted from free SiMe3(NHSiMe3)'s Si bonded to N and 3 C; its sort is unchecked against measurements", "r²SCAN": 0.64, "HSE06": 0.61, "PBEsol": 0.52}, {"member": "bare Ge(100), with buckled dimers (p(2×2))", "note": "2p3/2 of Si in SiMe3(NHSiMe3), bonded to N and 3 C; counted from free SiMe3(NHSiMe3)'s Si bonded to N and 3 C; its sort is unchecked against measurements", "r²SCAN": 0.23, "HSE06": 0.2, "PBEsol": 0.14}], "agreement": {"margin": 0.1, "all methods": {"on_each_member's_sign": {"agree": 3, "disagree": 0}, "on_each_pair's_order": {"agree": 3, "disagree": 0}}, "HSE06 against r²SCAN": {"on_each_member's_sign": {"agree": 3, "disagree": 0}, "on_each_pair's_order": {"agree": 3, "disagree": 0}, "mean_difference": -0.0267, "mean_absolute_difference_as_percent_of_the_mean_size": 4.8, "mean_absolute_difference_in_changes_between_members_as_percent_of_their_mean_size": 1.8}, "PBEsol against r²SCAN": {"on_each_member's_sign": {"agree": 3, "disagree": 0}, "on_each_pair's_order": {"agree": 3, "disagree": 0}, "mean_difference": -0.117, "mean_absolute_difference_as_percent_of_the_mean_size": 21.2, "mean_absolute_difference_in_changes_between_members_as_percent_of_their_mean_size": 9.1}}}, {"quantity": "N 1s binding energy from the clean face's vacuum level, in eV", "methods_and_checks": ["Plane-wave PAW DFT in VASP 6.6.1, as the difference of total energies with and without a core hole, corrected on a surface for the hole's periodic images. Each functional takes the same structure, which r²SCAN+rVV10 in our DFT code relaxed, mostly from a learned potential's proposal. Each element's binding energies are tied to one measured line, so the functionals' agreement on their size shows little, and it's their changes between members that test them. The runs have a frozen core, and on our test molecules r²SCAN's 2p shifts of Al, Si, P and S were on average 6 to 7% larger than all-electron PySCF's, by up to 0.6 eV, and some metals' were off by as large a share or more. A small shift whose initial- and final-state parts nearly cancel can be off by a larger one. A member with unlike atoms of an element gives the sort that its note names. Unless the quantity names an element, that atom can be of another element from one member to the next, as the one that binds comes first. Outside metals each face has its own zero, its vacuum level, so a change of binding energy between faces includes that of their potentials, and spectra wouldn't show it as it stands. Members can differ in their site and coverage, and their own records have the known errors."], "members": [{"member": "bare Si(100), with buckled dimers (p(2×2))", "note": "1s of N in SiMe3(NHSiMe3), bonded to H and 2 Si, and to Si of the surface; its sort is unchecked against measurements", "r²SCAN": 404.55, "HSE06": 404.57, "PBEsol": 404.47}, {"member": "bare Si₀.₅Ge₀.₅(100), with buckled dimers (p(2×2))", "note": "1s of N in SiMe3(NHSiMe3), bonded to H and 2 Si, and to Si of the surface; its sort is unchecked against measurements", "r²SCAN": 404.49, "HSE06": 404.49, "PBEsol": 404.41}, {"member": "bare Ge(100), with buckled dimers (p(2×2))", "note": "1s of N in SiMe3(NHSiMe3), bonded to H and 2 Si, and to Ge of the surface; its sort is unchecked against measurements", "r²SCAN": 403.79, "HSE06": 403.79, "PBEsol": 403.76}], "agreement": {"margin": 0.1, "all methods": {"on_each_member's_sign": {"agree": 3, "disagree": 0}, "on_each_pair's_order": {"agree": 2, "disagree": 0, "too_close_to_tell": 1}}, "HSE06 against r²SCAN": {"on_each_member's_sign": {"agree": 3, "disagree": 0}, "on_each_pair's_order": {"agree": 2, "disagree": 0, "too_close_to_tell": 1}, "mean_difference": 0.00667, "mean_absolute_difference_as_percent_of_the_mean_size": 0.0, "mean_absolute_difference_in_changes_between_members_as_percent_of_their_mean_size": 2.6}, "PBEsol against r²SCAN": {"on_each_member's_sign": {"agree": 3, "disagree": 0}, "on_each_pair's_order": {"agree": 2, "disagree": 0, "too_close_to_tell": 1}, "mean_difference": -0.0633, "mean_absolute_difference_as_percent_of_the_mean_size": 0.0, "mean_absolute_difference_in_changes_between_members_as_percent_of_their_mean_size": 6.6}}}, {"quantity": "shift from free SiMe3(NHSiMe3)'s N bonded to H and 2 Si, in eV", "methods_and_checks": ["Plane-wave PAW DFT in VASP 6.6.1, as the difference of total energies with and without a core hole, corrected on a surface for the hole's periodic images. Each functional takes the same structure, which r²SCAN+rVV10 in our DFT code relaxed, mostly from a learned potential's proposal. Each element's binding energies are tied to one measured line, so the functionals' agreement on their size shows little, and it's their changes between members that test them. The runs have a frozen core, and on our test molecules r²SCAN's 2p shifts of Al, Si, P and S were on average 6 to 7% larger than all-electron PySCF's, by up to 0.6 eV, and some metals' were off by as large a share or more. A small shift whose initial- and final-state parts nearly cancel can be off by a larger one. A member with unlike atoms of an element gives the sort that its note names. Unless the quantity names an element, that atom can be of another element from one member to the next, as the one that binds comes first. Outside metals each face has its own zero, its vacuum level, so a change of binding energy between faces includes that of their potentials, and spectra wouldn't show it as it stands. Members can differ in their site and coverage, and their own records have the known errors."], "members": [{"member": "bare Si(100), with buckled dimers (p(2×2))", "note": "1s of N in SiMe3(NHSiMe3), bonded to H and 2 Si, and to Si of the surface; counted from free SiMe3(NHSiMe3)'s N bonded to H and 2 Si; its sort is unchecked against measurements", "r²SCAN": 1.44, "HSE06": 1.46, "PBEsol": 1.28}, {"member": "bare Si₀.₅Ge₀.₅(100), with buckled dimers (p(2×2))", "note": "1s of N in SiMe3(NHSiMe3), bonded to H and 2 Si, and to Si of the surface; counted from free SiMe3(NHSiMe3)'s N bonded to H and 2 Si; its sort is unchecked against measurements", "r²SCAN": 1.38, "HSE06": 1.37, "PBEsol": 1.21}, {"member": "bare Ge(100), with buckled dimers (p(2×2))", "note": "1s of N in SiMe3(NHSiMe3), bonded to H and 2 Si, and to Ge of the surface; counted from free SiMe3(NHSiMe3)'s N bonded to H and 2 Si; its sort is unchecked against measurements", "r²SCAN": 0.68, "HSE06": 0.67, "PBEsol": 0.56}], "agreement": {"margin": 0.1, "all methods": {"on_each_member's_sign": {"agree": 3, "disagree": 0}, "on_each_pair's_order": {"agree": 2, "disagree": 0, "too_close_to_tell": 1}}, "HSE06 against r²SCAN": {"on_each_member's_sign": {"agree": 3, "disagree": 0}, "on_each_pair's_order": {"agree": 2, "disagree": 0, "too_close_to_tell": 1}, "mean_difference": 0.0, "mean_absolute_difference_as_percent_of_the_mean_size": 1.1, "mean_absolute_difference_in_changes_between_members_as_percent_of_their_mean_size": 3.9}, "PBEsol against r²SCAN": {"on_each_member's_sign": {"agree": 3, "disagree": 0}, "on_each_pair's_order": {"agree": 2, "disagree": 0, "too_close_to_tell": 1}, "mean_difference": -0.15, "mean_absolute_difference_as_percent_of_the_mean_size": 12.9, "mean_absolute_difference_in_changes_between_members_as_percent_of_their_mean_size": 6.6}}}, {"quantity": "C 1s binding energy from the clean face's vacuum level, in eV", "methods_and_checks": ["Plane-wave PAW DFT in VASP 6.6.1, as the difference of total energies with and without a core hole, corrected on a surface for the hole's periodic images. Each functional takes the same structure, which r²SCAN+rVV10 in our DFT code relaxed, mostly from a learned potential's proposal. Each element's binding energies are tied to one measured line, so the functionals' agreement on their size shows little, and it's their changes between members that test them. The runs have a frozen core, and on our test molecules r²SCAN's 2p shifts of Al, Si, P and S were on average 6 to 7% larger than all-electron PySCF's, by up to 0.6 eV, and some metals' were off by as large a share or more. A small shift whose initial- and final-state parts nearly cancel can be off by a larger one. A member with unlike atoms of an element gives the sort that its note names. Unless the quantity names an element, that atom can be of another element from one member to the next, as the one that binds comes first. Outside metals each face has its own zero, its vacuum level, so a change of binding energy between faces includes that of their potentials, and spectra wouldn't show it as it stands. Members can differ in their site and coverage, and their own records have the known errors."], "members": [{"member": "bare Si(100), with buckled dimers (p(2×2))", "note": "1s of C in SiMe3(NHSiMe3), bonded to 3 H and Si; its sort is unchecked against measurements", "r²SCAN": 289.42, "HSE06": 289.43, "PBEsol": 289.32}, {"member": "bare Si₀.₅Ge₀.₅(100), with buckled dimers (p(2×2))", "note": "1s of C in SiMe3(NHSiMe3), bonded to 3 H and Si; its sort is unchecked against measurements", "r²SCAN": 289.74, "HSE06": 289.71, "PBEsol": 289.69}, {"member": "bare Ge(100), with buckled dimers (p(2×2))", "note": "1s of C in SiMe3(NHSiMe3), bonded to 3 H and Si; its sort is unchecked against measurements", "r²SCAN": 289.46, "HSE06": 289.43, "PBEsol": 289.43}], "agreement": {"margin": 0.1, "all methods": {"on_each_member's_sign": {"agree": 3, "disagree": 0}, "on_each_pair's_order": {"agree": 2, "disagree": 0, "too_close_to_tell": 1}}, "HSE06 against r²SCAN": {"on_each_member's_sign": {"agree": 3, "disagree": 0}, "on_each_pair's_order": {"agree": 2, "disagree": 0, "too_close_to_tell": 1}, "mean_difference": -0.0167, "mean_absolute_difference_as_percent_of_the_mean_size": 0.0, "mean_absolute_difference_in_changes_between_members_as_percent_of_their_mean_size": 12.5}, "PBEsol against r²SCAN": {"on_each_member's_sign": {"agree": 3, "disagree": 0}, "on_each_pair's_order": {"agree": 2, "disagree": 0, "too_close_to_tell": 1}, "mean_difference": -0.06, "mean_absolute_difference_as_percent_of_the_mean_size": 0.0, "mean_absolute_difference_in_changes_between_members_as_percent_of_their_mean_size": 21.9}}}, {"quantity": "shift from free SiMe3(NHSiMe3)'s C bonded to 3 H and Si, in eV", "methods_and_checks": ["Plane-wave PAW DFT in VASP 6.6.1, as the difference of total energies with and without a core hole, corrected on a surface for the hole's periodic images. Each functional takes the same structure, which r²SCAN+rVV10 in our DFT code relaxed, mostly from a learned potential's proposal. Each element's binding energies are tied to one measured line, so the functionals' agreement on their size shows little, and it's their changes between members that test them. The runs have a frozen core, and on our test molecules r²SCAN's 2p shifts of Al, Si, P and S were on average 6 to 7% larger than all-electron PySCF's, by up to 0.6 eV, and some metals' were off by as large a share or more. A small shift whose initial- and final-state parts nearly cancel can be off by a larger one. A member with unlike atoms of an element gives the sort that its note names. Unless the quantity names an element, that atom can be of another element from one member to the next, as the one that binds comes first. Outside metals each face has its own zero, its vacuum level, so a change of binding energy between faces includes that of their potentials, and spectra wouldn't show it as it stands. Members can differ in their site and coverage, and their own records have the known errors."], "members": [{"member": "bare Si(100), with buckled dimers (p(2×2))", "note": "1s of C in SiMe3(NHSiMe3), bonded to 3 H and Si; counted from free SiMe3(NHSiMe3)'s C bonded to 3 H and Si; its sort is unchecked against measurements", "r²SCAN": -0.17, "HSE06": -0.17, "PBEsol": -0.32}, {"member": "bare Si₀.₅Ge₀.₅(100), with buckled dimers (p(2×2))", "note": "1s of C in SiMe3(NHSiMe3), bonded to 3 H and Si; counted from free SiMe3(NHSiMe3)'s C bonded to 3 H and Si; its sort is unchecked against measurements", "r²SCAN": 0.15, "HSE06": 0.11, "PBEsol": 0.05}, {"member": "bare Ge(100), with buckled dimers (p(2×2))", "note": "1s of C in SiMe3(NHSiMe3), bonded to 3 H and Si; counted from free SiMe3(NHSiMe3)'s C bonded to 3 H and Si; its sort is unchecked against measurements", "r²SCAN": -0.13, "HSE06": -0.17, "PBEsol": -0.21}], "agreement": {"margin": 0.1, "all methods": {"on_each_member's_sign": {"agree": 2, "disagree": 0, "too_close_to_tell": 1}, "on_each_pair's_order": {"agree": 2, "disagree": 0, "too_close_to_tell": 1}}, "HSE06 against r²SCAN": {"on_each_member's_sign": {"agree": 3, "disagree": 0}, "on_each_pair's_order": {"agree": 2, "disagree": 0, "too_close_to_tell": 1}, "mean_difference": -0.0267, "mean_absolute_difference_as_percent_of_the_mean_size": 17.8, "mean_absolute_difference_in_changes_between_members_as_percent_of_their_mean_size": 12.5}, "PBEsol against r²SCAN": {"on_each_member's_sign": {"agree": 2, "disagree": 0, "too_close_to_tell": 1}, "on_each_pair's_order": {"agree": 2, "disagree": 0, "too_close_to_tell": 1}, "mean_difference": -0.11, "mean_absolute_difference_as_percent_of_the_mean_size": 73.3, "mean_absolute_difference_in_changes_between_members_as_percent_of_their_mean_size": 21.9}}}, {"quantity": "shift from the substrate's own line, of a surface atom that the species has changed, in eV", "methods_and_checks": ["Plane-wave PAW DFT in VASP 6.6.1, as the difference of total energies with and without a core hole, corrected on a surface for the hole's periodic images. Each functional takes the same structure, which r²SCAN+rVV10 in our DFT code relaxed, mostly from a learned potential's proposal. Each element's binding energies are tied to one measured line, so the functionals' agreement on their size shows little, and it's their changes between members that test them. The runs have a frozen core, and on our test molecules r²SCAN's 2p shifts of Al, Si, P and S were on average 6 to 7% larger than all-electron PySCF's, by up to 0.6 eV, and some metals' were off by as large a share or more. A small shift whose initial- and final-state parts nearly cancel can be off by a larger one. A member with unlike atoms of an element gives the sort that its note names. Unless the quantity names an element, that atom can be of another element from one member to the next, as the one that binds comes first. Outside metals each face has its own zero, its vacuum level, so a change of binding energy between faces includes that of their potentials, and spectra wouldn't show it as it stands. Members can differ in their site and coverage, and their own records have the known errors."], "members": [{"member": "bare Si(100), with buckled dimers (p(2×2))", "note": "2p3/2 of surface Si bonded to 3 Si, and to N of the species; its sort is unchecked against measurements", "r²SCAN": 0.87, "HSE06": 0.9, "PBEsol": 0.8}, {"member": "bare Si₀.₅Ge₀.₅(100), with buckled dimers (p(2×2))", "note": "2p3/2 of surface Si bonded to 3 Ge, and to N of the species; its sort is unchecked against measurements", "r²SCAN": 0.8, "HSE06": 0.83, "PBEsol": 0.74}, {"member": "bare Ge(100), with buckled dimers (p(2×2))", "note": "3d5/2 of surface Ge bonded to 3 Ge, and to N of the species; its sort is unchecked against measurements", "r²SCAN": 0.44, "HSE06": 0.5, "PBEsol": 0.38}], "agreement": {"margin": 0.1, "all methods": {"on_each_member's_sign": {"agree": 3, "disagree": 0}, "on_each_pair's_order": {"agree": 2, "disagree": 0, "too_close_to_tell": 1}}, "HSE06 against r²SCAN": {"on_each_member's_sign": {"agree": 3, "disagree": 0}, "on_each_pair's_order": {"agree": 2, "disagree": 0, "too_close_to_tell": 1}, "mean_difference": 0.04, "mean_absolute_difference_as_percent_of_the_mean_size": 5.7, "mean_absolute_difference_in_changes_between_members_as_percent_of_their_mean_size": 7.0}, "PBEsol against r²SCAN": {"on_each_member's_sign": {"agree": 3, "disagree": 0}, "on_each_pair's_order": {"agree": 2, "disagree": 0, "too_close_to_tell": 1}, "mean_difference": -0.0633, "mean_absolute_difference_as_percent_of_the_mean_size": 9.0, "mean_absolute_difference_in_changes_between_members_as_percent_of_their_mean_size": 2.3}}}]}